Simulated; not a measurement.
{"formula": "LuTiO3", "space_group": "Pnma", "property": "surface energy and band edges", "of": {"face": "(0 0 1)", "terminations": ["2 O, with O at 0.27 Å beneath it as cut", "2 O, with O at 0.27 Å beneath it as cut"]}, "method": {"name": "r²SCAN+U (U = 1.4 eV on Ti) on a slab", "program": "dft"}, "notes": ["The cut breaks 14.0 Lu–O (2.17 to 2.47 Å) and 9.3 Ti–O (2.01 Å) bonds per nm², for the two new faces together.", "The slab's two sides end in the same planes, but their atoms may lie differently, so its energy and stress are their means, and any pair of numbers has one for each.", "In the slab, the orbitals that have a U started from the crystal's own filling. The free atoms were slightly shaken. The outer ions' other fillings weren't searched, and one may lie lower.", "The slab is bare and stoichiometric. A learned potential (PET-OMat) chose its cut and starting positions, from which r²SCAN+U relaxed it.", "The remaining notes are on the crystal's structure and ground state.", "r²SCAN+U can choose the wrong magnetic order, or give one to a crystal that really has none.", "A U can give moments to a compound with one d electron that really has none, as it does the metal SrVO₃, and VO₂, whose ions really pair."], "caution": "Some of these results are doubtful; see the notes after them.", "structure": {"cell": {"a": 5.66, "b": 7.578, "c": 5.261}, "sites": [["Lu", "4c", 0.0759, 0.25, 0.4753], ["Ti", "4a", 0, 0, 0], ["O", "4c", 0.4475, 0.25, 0.6358], ["O", "8d", 0.1865, 0.5633, 0.6878]], "relaxed_in": "r²SCAN+U (U = 1.4 eV on Ti)", "starting_structure": "a calculated one from the Open Quantum Materials Database", "slab": {"atoms": 40, "thickness_A": 10.5, "surface_cell": {"a": 5.66, "b": 7.58, "gamma": 90.0}}}, "values": {"mean_surface_energy_J_per_m2": null, "ionisation_energy_eV": null, "electron_affinity_eV": null}, "ground_state": {"method": "r²SCAN+U", "program": "dft", "energy_above_hull_meV_per_atom": 0, "magnetic_order": "ferromagnetic"}, "notes_on_the_results": {"notes": ["Those differ slightly, which adds to the error of any difference between the runs, and can by itself fail a check.", "The slab, or the cell that it's set against, may not have kept the crystal's state of spins and orbitals. So its figures are unreliable, and none is given as a value."], "on_the_method": {"known_error": "None applies, since it gives no value."}}, "run_times": {"this_property": ["The learned potential PET-OMat, first guess at the structure, which DFT may not use (20 atoms): 18 s on 4 vCPUs (Intel Xeon).", "The learned potential PET-OMat, screening and relaxations of candidate slabs, 5 runs: from 71 s (at most 96 atoms, 1 face) to 2.8 min (at most 96 atoms, 11 faces) on 16 vCPUs, summing to 9.1 min.", "r²SCAN+U relaxation in a fixed cell, 7 runs (spin-polarised): from 39 s (20 atoms, 60 k-points, 5 steps) to 5.5 min (80 atoms, 6 k-points, cell with vacuum, 10 steps) on 16 vCPUs (AMD EPYC), summing to 17 min.", "r²SCAN+U single point, 3 runs (20 atoms, spin-polarised): from 19 s (60 k-points) to 29 s (4×4×4 k-mesh) on 4 vCPUs (AMD EPYC), summing to 73 s.", "r²SCAN+U single point, 9 runs (spin-polarised): from 17 s (20 atoms, 140 k-points) to 16 min (60 atoms, 110 k-points, cell with vacuum) on 16 vCPUs (AMD EPYC), summing to 22 min.", "r²SCAN+U single point with band energies (60 atoms, 12 k-points, bands at 29 k-points, spin-polarised, cell with vacuum): 3.5 min on 16 vCPUs (AMD EPYC).", "r²SCAN+U single point with band energies (20 atoms, 32 k-points, bands at 1 k-point, spin-polarised): 18 s on 4 vCPUs (AMD EPYC).", "HSE06 single point with band energies (20 atoms, 32 k-points, bands at 2 k-points, spin-polarised): 89 s on 16 vCPUs (Intel Xeon).", "HSE06 single point (40 atoms, 6 k-points, spin-polarised, cell with vacuum): 60 min on 16 vCPUs (AMD EPYC).", "r²SCAN+U single point (60 atoms, 16 k-points, spin-polarised, cell with vacuum): 46 min on 16 vCPUs (AMD EPYC).", "Together these used 42 vCPU-hours.", "These runs were for 4 cuts of its faces together."]}}